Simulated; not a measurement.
{"guest": "N", "face": "Rh(111)", "about": "N on the face and between the atoms under it. That bears on whether it gathers at the face of a growing film of Rh, or is buried in it. The face was cut from the crystal with a = 3.81 Å. In r²SCAN+rVV10 a thinner clean slab has a lower magnetic state, which isn't used.", "coverage": "1 N atom in the cell, or 1.8 on each nm²", "method": "Plane-wave PAW DFT in VASP 6.6.1, with its usual datasets at 450 eV. rev-vdW-DF2 made the structures, from the proposals of the learned potential PET-MAD. RPBE, BEEF-vdW and r²SCAN+rVV10 are single points on those, with all lengths scaled to each one's own lattice. The face is an ideal one, in a small cell with no other defect, and energies are electronic unless they say otherwise. The slab is Rh54, 10.9 Å thick with its lowest 18 atoms held, in a cell of 0.56 nm² by 24.5 Å. Its k-mesh is 3×3 for structures and 4×4 shifted for energies, which are extrapolated from a Gaussian smearing of 0.2 eV, and have a dipole correction. The slab's runs have no spin, and each state was tested for a magnet from one start in rev-vdW-DF2. Against rev-vdW-DF2's, lengths are +1.2% in RPBE, +1.2% in BEEF-vdW, -0.3% in r²SCAN+rVV10. A depth is measured from the surface that a ball of radius 4 Å traces as it rolls over the film's nuclei. An atom is on the face where that is negative, shallow down to 2.15 Å, and deep from there to 4.3 Å.", "search": "PET-MAD relaxed 64 starts of the atom, on the face and under it, and found 10 minima that leave the other atoms on their sites. DFT relaxed the lowest few of each zone. A zone's state is the lowest that ended there. Any structure in which whole planes of the film had slid was set aside, even if lower, since these values are for the unfaulted film. PET-MAD then tried 22 bands between near minima, and 48 pushes of the atom. A top is the highest saddle that DFT converged on the lowest route that was found between two states, and was followed down on both sides. A route may begin at any site on the face whose depth is less than −0.8 Å, since moves along the face are taken to be easier. A lower state or route may exist, and a hop this near the face needn't have the bulk's barrier.", "known_errors": ["Our check against measurements, mostly quoted ones, had only lone atoms in pure metals, with no halogen and only two on a lattice site. It added the interstitials' zero-point energies. For the deepest H's energy against the enthalpy of solution in the bulk, in 14 cases (H), rev-vdW-DF2 was off by a mean 0.11 eV (24% of their mean size), and by 21% in the changes between them, which met our mark. The first figure is 42% in RPBE, 52% in BEEF-vdW and 23% in r²SCAN+rVV10. For the face's state against the deepest, beside the enthalpy of segregation, in 15 cases (C, S, Si and H), rev-vdW-DF2 was off by a mean 0.29 eV (23% of their mean size), and by 56% in the changes between them, which missed our mark. The first figure is 25% in RPBE, 25% in BEEF-vdW and 30% in r²SCAN+rVV10. Those on a lattice site were off by 0.70 eV (50%) and 0.75 eV (79%), against measurements that we had marked beforehand as weak.", "For the barriers against measured ones, most of which are of diffusion in the bulk and were set beside the inner hop's, in 15 cases (C, H, N and O), rev-vdW-DF2 was off by a mean 0.24 eV (18% of their mean size), and by 34% in the changes between them, which missed our mark. The first figure is 17% in RPBE, 19% in BEEF-vdW and 19% in r²SCAN+rVV10.", "In random samples, the differences between a case's states and tops moved by a mean 0.01 eV (1% of their mean size) and at most 0.10 eV, in 174 cases, with two more k-points each way in rev-vdW-DF2. Lone atoms' formation energies then moved by a mean 0.01 eV (1% of their mean size) and at most 0.14 eV, in 171 cases. The Bader charges' grid wasn't tested.", "Our DFT code, a second code with its own datasets, differed on the energies between states and tops by a mean 0.02 eV (1% of their mean size) and at most 0.14 eV, in 122 cases, and in r²SCAN+rVV10 by a mean 0.02 eV (1% of their mean size) and at most 0.15 eV, in 122 cases. It didn't repeat the formation energies.", "On lattice sites, a larger slab moved those differences in rev-vdW-DF2 by a mean 0.11 eV (13% of their mean size) and at most 0.53 eV, in 18 cases, and the formation energies by a mean 0.09 eV (5% of their mean size) and at most 0.59 eV, in 20 cases.", "Between the atoms, a larger slab moved those differences in rev-vdW-DF2 by a mean 0.08 eV (4% of their mean size) and at most 0.37 eV, in 9 cases, and the formation energies by a mean 0.05 eV (4% of their mean size) and at most 0.20 eV, in 9 cases.", "With three times the starts, on the same potential, 1 of 119 states and 1 of 15 tops were new or over 0.05 eV lower."], "states": {"on the face": {"formation_energy_eV": {"from": "NH3 less 3/2 H2, in the gas", "rev-vdW-DF2": 0.33, "RPBE": 0.68, "BEEF-vdW": 0.55, "r²SCAN+rVV10": 0.42, "range": "0.35 eV, 71% of their mean size", "signs": "agree"}, "in_rev-vdW-DF2": {"depth_Å": -1.32, "height_over_the_clean_face's_outermost_atoms_Å": 1.08, "nearest_neighbours_Å": {"Rh": [1.9, 1.9, 1.9]}, "bader_charge_e": -0.66, "largest_move_of_a_film_atom_Å": 0.1, "strain_energy_of_the_film_without_its_guests_on_the_structures_mesh_eV": 0.19, "wavenumbers_cm-1": "468 471 525", "it_and_its_neighbours_Å": "N 0.00 0.00 1.08; Rh 0.00 1.61 0.07; Rh 1.40 -0.81 0.07; Rh -1.40 -0.81 0.07"}}, "shallow": {"formation_energy_eV": {"from": "NH3 less 3/2 H2, in the gas", "rev-vdW-DF2": 1.69, "RPBE": 2.06, "BEEF-vdW": 1.84, "r²SCAN+rVV10": 1.79, "range": "0.37 eV, 20% of their mean size", "signs": "agree"}, "energy_over_that_on_the_face_eV": {"rev-vdW-DF2": 1.36, "RPBE": 1.38, "BEEF-vdW": 1.29, "r²SCAN+rVV10": 1.38, "range": "0.09 eV, 7% of their mean size", "signs": "agree"}, "in_rev-vdW-DF2": {"depth_Å": 0.27, "height_over_the_clean_face's_outermost_atoms_Å": -0.36, "nearest_neighbours_Å": {"Rh": [1.87, 1.87, 1.87, 1.91]}, "bader_charge_e": -0.74, "largest_move_of_a_film_atom_Å": 0.35, "strain_energy_of_the_film_without_its_guests_on_the_structures_mesh_eV": 1.31, "wavenumbers_cm-1": "580 613 614", "it_and_its_neighbours_Å": "N 0.00 0.00 -0.36; Rh 1.52 -0.88 0.29; Rh -1.52 -0.88 0.29; Rh 0.00 1.75 0.29; Rh 0.00 0.00 -2.27"}}, "deep": {"formation_energy_eV": {"from": "NH3 less 3/2 H2, in the gas", "rev-vdW-DF2": 2.49, "RPBE": 2.91, "BEEF-vdW": 2.66, "r²SCAN+rVV10": 2.71, "range": "0.42 eV, 16% of their mean size", "signs": "agree"}, "energy_over_that_on_the_face_eV": {"rev-vdW-DF2": 2.16, "RPBE": 2.23, "BEEF-vdW": 2.11, "r²SCAN+rVV10": 2.29, "range": "0.18 eV, 8% of their mean size", "signs": "agree"}, "in_rev-vdW-DF2": {"depth_Å": 3.19, "height_over_the_clean_face's_outermost_atoms_Å": -3.21, "nearest_neighbours_Å": {"Rh": [2.0, 2.0, 2.0, 2.0, 2.0, 2.0]}, "bader_charge_e": -0.83, "largest_move_of_a_film_atom_Å": 0.14, "strain_energy_of_the_film_without_its_guests_on_the_structures_mesh_eV": 0.64, "wavenumbers_cm-1": "479 479 501", "it_and_its_neighbours_Å": "N 0.00 0.00 -3.21; Rh -1.42 -0.82 -4.37; Rh 1.42 -0.82 -4.37; Rh 0.00 1.63 -4.37; Rh 1.40 0.81 -2.03; Rh 0.00 -1.62 -2.03; Rh -1.40 0.81 -2.03"}}}, "barriers": {"rates": "By transition-state theory for one atom, at kT/h over the highest in free energy of the top and the two states, with no tunnelling or count of equivalent paths. Only that atom vibrates, harmonically and as in rev-vdW-DF2, with modes under 50 cm⁻¹ raised to that. At a top it has the two modes across its own motion.", "°C": [200, 300, 400], "from the face to the shallow state": {"route": "PET-MAD's route has 1 saddle. DFT tried the tops of 2 routes.", "inward": {"barrier_eV": {"rev-vdW-DF2": 1.46, "RPBE": 1.42, "BEEF-vdW": 1.38, "r²SCAN+rVV10": 1.49, "range": "0.11 eV, 8% of their mean size"}, "rev-vdW-DF2_zero_point_change_to_the_top_eV": 0.0, "rev-vdW-DF2_prefactor_at_300_°C_per_s": "6.0e+12", "log10_rate_constant_per_s": {"rev-vdW-DF2": [-2.8, 0.0, 1.9], "RPBE": [-2.4, 0.3, 2.2], "BEEF-vdW": [-1.9, 0.7, 2.5], "r²SCAN+rVV10": [-3.1, -0.3, 1.7], "range": [1.2, 1.0, 0.8]}}, "outward": {"barrier_eV": {"rev-vdW-DF2": 0.1, "RPBE": 0.05, "BEEF-vdW": 0.08, "r²SCAN+rVV10": 0.11, "range": "0.06 eV, of values near zero"}, "rev-vdW-DF2_zero_point_change_to_the_top_eV": -0.02, "rev-vdW-DF2_prefactor_at_300_°C_per_s": "8.1e+12", "log10_rate_constant_per_s": {"rev-vdW-DF2": [12.0, 12.2, 12.3], "RPBE": [12.6, 12.7, 12.8], "BEEF-vdW": [12.2, 12.4, 12.5], "r²SCAN+rVV10": [11.9, 12.1, 12.3], "range": [0.7, 0.6, 0.5]}}, "top_in_rev-vdW-DF2": {"depth_Å": -0.2, "height_over_the_clean_face's_outermost_atoms_Å": -0.05, "nearest_neighbours_Å": {"Rh": [1.84, 1.84, 1.84, 2.11]}, "bader_charge_e": -0.77, "largest_move_of_a_film_atom_Å": 0.32, "strain_energy_of_the_film_without_its_guests_on_the_structures_mesh_eV": 1.22, "wavenumbers_cm-1": "713 713", "it_and_its_neighbours_Å": "N 0.00 0.00 -0.05; Rh 0.00 1.82 0.17; Rh -1.58 -0.91 0.17; Rh 1.58 -0.91 0.16; Rh 0.00 0.00 -2.15"}, "minima_on_its_two_sides_in_rev-vdW-DF2": {"outer": {"is": "on the face", "depth_Å": -1.32, "eV_against_the_top_on_the_structures_mesh": -1.47}, "inner": {"is": "shallow", "depth_Å": 0.27, "eV_against_the_top_on_the_structures_mesh": -0.1}}}, "from the shallow state to the deep state": {"route": "PET-MAD's route has 3 saddles, of which DFT tried the highest 2.", "inward": {"barrier_eV": {"rev-vdW-DF2": 2.61, "RPBE": 2.44, "BEEF-vdW": 2.4, "r²SCAN+rVV10": 2.74, "range": "0.34 eV, 13% of their mean size"}, "rev-vdW-DF2_zero_point_change_to_the_top_eV": -0.02, "rev-vdW-DF2_prefactor_at_300_°C_per_s": "7.8e+12", "log10_rate_constant_per_s": {"rev-vdW-DF2": [-14.7, -9.9, -6.5], "RPBE": [-13.0, -8.4, -5.2], "BEEF-vdW": [-12.5, -8.1, -4.9], "r²SCAN+rVV10": [-16.1, -11.0, -7.4], "range": [3.6, 2.9, 2.5]}}, "outward": {"barrier_eV": {"rev-vdW-DF2": 1.81, "RPBE": 1.59, "BEEF-vdW": 1.58, "r²SCAN+rVV10": 1.82, "range": "0.24 eV, 14% of their mean size"}, "rev-vdW-DF2_zero_point_change_to_the_top_eV": 0.0, "rev-vdW-DF2_prefactor_at_300_°C_per_s": "5.8e+12", "log10_rate_constant_per_s": {"rev-vdW-DF2": [-6.5, -3.1, -0.8], "RPBE": [-4.2, -1.2, 0.8], "BEEF-vdW": [-4.2, -1.2, 0.9], "r²SCAN+rVV10": [-6.7, -3.3, -0.9], "range": [2.5, 2.1, 1.8]}}, "top_in_rev-vdW-DF2": {"depth_Å": 1.69, "height_over_the_clean_face's_outermost_atoms_Å": -1.93, "nearest_neighbours_Å": {"Rh": [1.8, 1.8, 1.8]}, "bader_charge_e": -0.72, "largest_move_of_a_film_atom_Å": 0.23, "strain_energy_of_the_film_without_its_guests_on_the_structures_mesh_eV": 1.32, "wavenumbers_cm-1": "758 764", "it_and_its_neighbours_Å": "N 0.00 0.00 -1.93; Rh 1.54 -0.89 -2.15; Rh 0.00 1.78 -2.14; Rh -1.55 -0.89 -2.14"}, "minima_on_its_two_sides_in_rev-vdW-DF2": {"outer": {"is": "shallow", "depth_Å": 0.64, "eV_against_the_top_on_the_structures_mesh": -2.42}, "inner": {"is": "deep", "depth_Å": 2.55, "eV_against_the_top_on_the_structures_mesh": -1.68}}}}, "run_times": ["rev-vdW-DF2 single points on a crystal at several volumes in VASP (1 atoms): 361 s on 16 vCPUs (AMD EPYC).", "RPBE single points on a crystal at several volumes in VASP (1 atoms): 28 s on 16 vCPUs (Intel Xeon).", "BEEF-vdW single points on a crystal at several volumes in VASP (1 atoms): 242 s on 16 vCPUs (Intel Xeon).", "r²SCAN+rVV10 single points on a crystal at several volumes in VASP (1 atoms): 82 s on 16 vCPUs (AMD EPYC).", "a search with the learned potential PET-MAD, 7 runs (54 to 55 atoms): 2 to 2,374 s each on 16 vCPUs (AMD EPYC, Intel Xeon).", "rev-vdW-DF2 relaxation of a slab in VASP, with the learned potential PET-MAD choosing the steps, 10 runs (54 to 55 atoms): 1,055 to 1,711 s each on 16 vCPUs (AMD EPYC, Intel Xeon).", "rev-vdW-DF2 single point on a slab in VASP, with Bader's charges by critic2, 6 runs (54 to 55 atoms): 814 to 1,159 s each on 16 vCPUs (AMD EPYC).", "RPBE, BEEF-vdW and r²SCAN+rVV10 single points on a slab in VASP, 6 runs (54 to 55 atoms): 2,144 to 3,927 s each on 16 vCPUs (AMD EPYC).", "rev-vdW-DF2 test for spin in VASP (54 atoms): 7,492 s on 16 vCPUs (AMD EPYC).", "rev-vdW-DF2 test for spin, force constants of a guest, and single point without it in VASP, 5 runs (55 atoms): 3,368 to 5,991 s each on 16 vCPUs (AMD EPYC, Intel Xeon).", "rev-vdW-DF2 search for a saddle in VASP, with the learned potential PET-MAD choosing the steps, 4 runs (55 atoms): 1,721 to 6,947 s each on 16 vCPUs (AMD EPYC).", "rev-vdW-DF2 relaxations from a saddle's two sides in VASP, with the learned potential PET-MAD choosing the steps, 2 runs (55 atoms): 4,354 to 4,698 s each on 16 vCPUs (AMD EPYC).", "rev-vdW-DF2 relaxation of a molecule, and its single points in four functionals, in VASP, 2 runs (2 to 4 atoms): 132 to 197 s each on 16 vCPUs (AMD EPYC, Intel Xeon)."]}